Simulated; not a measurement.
{"formula": "SrGeSe2", "space_group": "Pmc2_1", "property": "Seebeck coefficient against doping and temperature", "of": {"carriers": "holes"}, "method": {"name": "Boltzmann equation at a constant relaxation time, on r²SCAN's bands with spin–orbit coupling and without rVV10", "program": "The DFT code and BoltzTraP2 26.3.1", "known_error": "In our tests on 18 doped crystals with gaps under 1 eV in r²SCAN, it missed 76 measured coefficients by 24 μV/K in the median, and nine in ten by under 100. Our checks add no k-points between the lines that a note describes, so a value can occasionally be off by several times what they show, above all where many bands cross near an edge, as in a supercell."}, "notes": ["Each mass is that of one parabolic band with as many holes and the same conductivity or Seebeck coefficient. Those are of the holes alone, and count the undoped crystal's own among them.", "The values without an axis are for grains of all orientations side by side.", "While one sign of carrier conducts, the coefficient depends on how the relaxation time changes with energy, and not on its length. The second set of values has scattering in proportion to the density of states, which in doped crystals missed measurements by more, nearly always falling short, and sometimes had the wrong sign.", "Doping only moves the Fermi level in the static crystal's bands, which is crude at 10²¹ per cm³. Phonon drag and polarons are left out, and whether the crystal can be so doped or so heated isn't calculated."], "caution": "Some of these results are doubtful; see the notes after them.", "structure": {"cell": {"a": 4.204, "b": 4.282, "c": 11.469}, "sites": [["Sr", "2a", 0, 0.2165, 0], ["Ge", "2b", 0.5, 0.3665, 0.2294], ["Se", "2a", 0, 0.2639, 0.718], ["Se", "2b", 0.5, 0.2851, 0.4377]], "relaxed_in": "r²SCAN+rVV10", "starting_structure": "a calculated one from the Open Quantum Materials Database"}, "values": {"net_doping_per_cm3": [1e+18, 1e+19, 1e+20, 1e+21], "seebeck_coefficient_microvolt_per_K": {"300 K": [474, 286, 137, 60], "600 K": [618, 422, 241, 111], "900 K": [486, 500, 311, 149]}, "seebeck_coefficient_with_scattering_by_density_of_states_microvolt_per_K": {"300 K": [374, 186, 56, 2], "600 K": [499, 304, 129, 22], "900 K": [-41, 369, 195, 56]}, "seebeck_coefficient_by_axis_microvolt_per_K": {"a": {"300 K": [469, 281, 137, 59], "600 K": [617, 421, 241, 111], "900 K": [540, 501, 311, 149]}, "b": {"300 K": [497, 307, 150, 67], "600 K": [639, 443, 258, 120], "900 K": [388, 515, 327, 159]}, "c": {"300 K": [471, 281, 126, 52], "600 K": [600, 404, 222, 96], "900 K": [448, 478, 290, 131]}}, "conductivity_over_relaxation_time_1e18_per_ohm_m_s": {"300 K": [0.055, 0.53, 4.7, 31], "600 K": [0.042, 0.41, 3.9, 28], "900 K": [0.041, 0.33, 3.1, 25]}, "conductivity_over_relaxation_time_by_axis_1e18_per_ohm_m_s": {"a": {"300 K": [0.1, 0.98, 8.4, 56], "600 K": [0.075, 0.74, 6.9, 51], "900 K": [0.07, 0.58, 5.6, 45]}, "b": {"300 K": [0.028, 0.28, 2.8, 22], "600 K": [0.026, 0.25, 2.5, 21], "900 K": [0.03, 0.22, 2.1, 18]}, "c": {"300 K": [0.035, 0.35, 3.0, 15], "600 K": [0.025, 0.24, 2.2, 14], "900 K": [0.023, 0.18, 1.7, 12]}}, "undoped_seebeck_coefficient_microvolt_per_K": {"600 K": -216, "900 K": -195}, "undoped_seebeck_coefficient_with_scattering_by_density_of_states_microvolt_per_K": {"600 K": -637, "900 K": -482}, "undoped_seebeck_coefficient_by_axis_microvolt_per_K": {"a": {"600 K": 4, "900 K": -95}, "b": {"600 K": -468, "900 K": -324}, "c": {"600 K": -274, "900 K": -217}}, "undoped_conductivity_over_relaxation_time_1e18_per_ohm_m_s": {"600 K": 0.00091, "900 K": 0.031}, "undoped_conductivity_over_relaxation_time_by_axis_1e18_per_ohm_m_s": {"a": {"600 K": 0.0012, "900 K": 0.044}, "b": {"600 K": 0.00092, "900 K": 0.032}, "c": {"600 K": 0.00059, "900 K": 0.019}}, "undoped_carriers_of_each_sign_per_cm3": {"600 K": 7500000000000000.0, "900 K": 2.9e+17}, "fermi_level_below_the_valence_band_top_eV": {"300 K": [-0.07, 0.0, 0.08, 0.24], "600 K": [-0.22, -0.1, 0.03, 0.21], "900 K": [-0.4, -0.23, -0.04, 0.18]}, "conductivity_mass_in_electron_masses": {"300 K": [0.52, 0.53, 0.6, 0.9], "600 K": [0.67, 0.68, 0.73, 0.99], "900 K": [0.86, 0.87, 0.9, 1.1]}, "seebeck_mass_in_electron_masses": {"300 K": [0.86, 0.91, 1.2, 2.0], "600 K": [1.3, 1.3, 1.5, 2.0], "900 K": [1.7, 1.7, 1.7, 2.0]}, "highest_power_factor_over_relaxation_time_1e10_W_per_m_K2_s": {"300 K": 11, "600 K": 35, "900 K": 56}, "doping_at_that_power_factor_per_cm3": {"300 K": 8e+20, "600 K": 9e+20, "900 K": 1e+21}, "seebeck_coefficient_at_that_power_factor_microvolt_per_K": {"300 K": 65, "600 K": 116, "900 K": 149}, "with_a_coefficient_of_at_least_100_microvolt_per_K": {"highest_power_factor_over_relaxation_time_1e10_W_per_m_K2_s": {"300 K": 9.9}, "doping_at_that_power_factor_per_cm3": {"300 K": 2e+20}, "seebeck_coefficient_at_that_power_factor_microvolt_per_K": {"300 K": 100}}, "gap_of_these_bands_eV": 0.88}, "ground_state": {"method": "r²SCAN+rVV10", "program": "dft", "energy_above_hull_meV_per_atom": 42, "magnetic_order": "none"}, "notes_on_the_results": {"notes": ["The undoped crystal's own electrons and holes change the coefficient by 10 μV/K or more up to 10¹⁸ per cm³ at 900 K, and the second set's often at heavier doping and lower temperature too. Those values hang on the gap, and on giving electrons and holes the same relaxation time. r²SCAN usually makes a gap too narrow. HSE06 gives these bands a gap of 1.07 eV.", "The bands have a gap of 0.88 eV, against a gap of 0.97 eV without spin–orbit coupling.", "Within 0.3 eV of their top, the valence bands have maxima at a point near k = (0.07, 0.5, 0) (2 valleys, in one spin–orbit branch), at a point near k = (0.08, 0.5, 0) (2 valleys, in one spin–orbit branch, 0.04 eV lower), at a point near k = (0.06, 0.5, 0) (2 valleys, in one spin–orbit branch, 0.07 eV lower), at a point near k = (0.42, 0, 0) (2 valleys, in one spin–orbit branch, 0.17 eV lower) and further off at other points. Here k is in the reciprocal axes of the conventional cell. Valleys with a barrier of under 15 meV between them count as one. Where the coupling parts the spins, a valley that is named for a point may lie beside it. Where two bands cross, the interpolation can make the crossing look like a valley.", "The sums count the calculated bands' states within 1.2 eV of the band edges, with BoltzTraP2's limit on the Fermi function's argument (fd._FD_XMAX) set to 60. For the second set, our script finds the mean squared velocity at each energy in bins of 0.005 meV, on up to eight randomly shifted k-meshes.", "BoltzTraP2 interpolated the bands from 1,125 k-points that symmetry leaves distinct, and misses further points near the edges by about 1 meV. The crystal's lattice planes lie up to 11.5 Å apart, so each k-point near a band edge was put on a line of 16 across the zone, at right angles to those planes. As a check, the sums were repeated with lines of half as many, and with a Fourier series that is smoother from one line to the next, each time with other random shifts. That changes the given tables of Seebeck coefficients and conductivities by 2% or less, with a coefficient's size taken as at least 86 μV/K and at most 500.", "The undoped values hang on the gap, and the coefficient above all on the assumption that electrons and holes have the same relaxation time. At 600 K they hold only for a perfect crystal, since a real one's defects can outnumber so few carriers. At 300 K so few carriers cross the gap that they aren't given.", "The highest power factor is sought among the dopings of 10¹⁷ to 10²¹ per cm³ that give the coefficient the carriers' own sign, and leave the Fermi level within 0.5 eV of the gap. At 900 K it is still rising at one of those limits. At 300 K its coefficient is under 100 μV/K in size, so the carriers' own conduction of heat would leave a poor thermoelectric.", "The remaining notes are on the crystal's structure and ground state.", "At its size, the gap in r²SCAN+rVV10 is typically 20 to 40% too narrow, by our tests, and can be under half the real one."]}, "run_times": {"this_property": ["r²SCAN single point, 2 runs (8 atoms): 10 s (50 k-points) and 25 s (196 k-points) on 4 vCPUs (Intel Xeon 6975P-C).", "r²SCAN single point with band energies, 5 runs (8 atoms, 50 k-points): from 5 s (bands at 6 k-points) to 40 s (bands at 86 k-points) on 4 vCPUs, summing to 71 s.", "r²SCAN+SOC single point with band energies, 4 runs (8 atoms, 50 k-points): from 11 s (bands at 33 k-points) to 35 s (bands at 146 k-points) on 16 vCPUs, summing to 1.8 min.", "r²SCAN+SOC single point with band energies, 4 runs (8 atoms, 50 k-points): from 3.0 min to 8.4 min (both of those: bands at 202 k-points) on 4 vCPUs (Intel Xeon), summing to 22 min.", "BoltzTraP2, band interpolation and Boltzmann transport, 3 runs (8 atoms, 12 bands): from 31 s to 46 s (both of those: 1,125 irreducible k-points) on 4 vCPUs (AMD EPYC), summing to 1.8 min.", "BoltzTraP2, band interpolation and search for valleys (8 atoms, 12 bands, 322 irreducible k-points): 11 s on 4 vCPUs (AMD EPYC).", "Together these used 2.2 vCPU-hours."]}}